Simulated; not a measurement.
{"formula": "Gd2Zn(SO4)2(TeO3)2", "space_group": "P-1", "property": "lattice thermal conductivity", "of": {"temperature_K": 600}, "method": {"name": "the phonons' Boltzmann equation with three-phonon, four-phonon and isotope scattering but none by spins, and wave-like tunnelling between branches, on forces from r²SCAN", "program": "The DFT code, phono3py 4.13 and FourPhonon 1.3, with our own scripts for the force constants", "known_error": "In our tests near 300 K, some in PBEsol, crystals that were too anharmonic for this method or had imaginary modes came out at 0.3 to 4 times the measured value."}, "notes": ["The crystal is taken as perfectly ordered, and any mixing of its elements on one kind of site, as in a solid solution, would usually lower the conductivity, and greatly if their masses differ widely.", "The forces are those of the ferromagnetic state that was calculated, at 0 K. Heat that the spins carry is left out, and so is their scattering of phonons. That scattering would lower the lattice's part, above all where the spins are disordered. In our test at 300 K, MnF₂, MnO and MnTe, and NiO and Fe₂O₃ with a U, came out at 0.7 to 1.4 times their measured conductivities, but Cr₂O₃ at 3.4 times.", "An element's sites are numbered in the order in which the structure lists them.", "Wavevectors q are in the reciprocal axes of the conventional cell.", "The values leave out spin–orbit coupling.", "The remaining notes are on the crystal's structure and ground state.", "The gap in r²SCAN is typically 20 to 30% too narrow, by our tests.", "With spin–orbit coupling a gap in r²SCAN is usually too narrow, so it needn't be nearer the real one than the gap without.", "r²SCAN can choose the wrong magnetic order, or give one to a crystal that really has none."], "caution": "Some of these results are doubtful; see the notes after them.", "structure": {"cell": {"a": 5.286, "b": 7.879, "c": 8.147, "alpha": 64.13, "beta": 73.21, "gamma": 85.59}, "sites": [["Gd", "2i", 0.0813, 0.2516, 0.5167], ["Zn", "1a", 0, 0, 0], ["Te", "2i", 0.4837, 0.7293, 0.1587], ["S", "2i", 0.2363, 0.7526, 0.7522], ["O", "2i", 0.1057, 0.5912, 0.7567], ["O", "2i", 0.1281, 0.7721, 0.9303], ["O", "2i", 0.1798, 0.9218, 0.589], ["O", "2i", 0.2503, 0.924, 0.1638], ["O", "2i", 0.253, 0.5627, 0.3921], ["O", "2i", 0.2801, 0.1923, 0.7512], ["O", "2i", 0.4764, 0.2688, 0.281]], "relaxed_in": "r²SCAN", "starting_structure": "a calculated one from the Materials Project"}, "values": {"conductivity_W_per_m_K": null}, "ground_state": {"method": "r²SCAN", "program": "dft", "energy_above_hull_meV_per_atom": 0, "magnetic_order": "ferromagnetic", "kind_of_order_is_decided_in_this_method": false}, "notes_on_the_results": {"notes": ["The conductivity isn't settled, since the calculation gives its phonons a mean width of 9.7% of their frequencies, which is too wide for the method, whose limit is 8%. That width may be the method's error, since the crystal has stiff bonds, with phonons up to 1219 cm⁻¹, and where such bonds swing, as in a molecular ion, this method can overstate four-phonon scattering. Without four-phonon scattering, whose calculated rates are unsure once they are so high, the mean width would be 4.1%. The fitted force constants give no imaginary phonon.", "The solution itself came to 0.91 W/(m K), as a mean over directions. That and the figures below may be far off, and count as no values. In our tests, crystals that were too anharmonic mostly came out at 0.4 to 0.9 times their measured conductivities, but CuI at 4 times. The force constants were fitted to the forces in 142 randomly displaced supercells, with Born charges found by perturbation theory with PBEsol, on the crystal as relaxed in that.", "By direction, the solution came to 1.09 W/(m K) along a, 0.80 along b and 0.79 along c, and its principal values are 0.74, 0.88 and 1.11. The lowest lies 34° from b.", "The heat capacity is 2.65 MJ/(m³ K). In displacements as large as classical thermal motion's, the cubic forces are 19% of the harmonic ones. The strongest bonds set that figure, which says little of a loosely held atom. Over all the modes, most of which carry little heat, the phonons' widths are on average 9.7% of their frequencies, and would be 4.1% without four-phonon scattering. Four-phonon collisions make 43% of the scattering of those that carry the heat.", "Half of the heat is carried by phonons below 42 cm⁻¹, and nine tenths below 430, in a spectrum that reaches 1219 and whose widest gap runs from 781 to 990. Half is carried by free paths of over 4.3 nm, in modes that hold 0.71% of the heat capacity. Half is carried by phonons that are faster than 2.3 km/s, and half by those that live longer than 2.0 ps. These medians follow whichever modes still carry the heat, so more scattering can raise them.", "By frequency, in steps of 100 cm⁻¹ from zero, the shares of the heat are 74, 9, 6, 1, 3, 1 and 3%, with 4% above 700. By branch, counted from the lowest at each wavevector, the first 6 carry 27, 32, 10, 2, 1 and 1%, and the other 57 together 27%.", "These are the 8 modes with the largest shares of the heat on this mesh of 315 wavevectors, each with its number of equivalent wavevectors, its frequency, speed and lifetime, and their joint share: branch 2 at q = (1/9, 0, 0), ×2, 20 cm⁻¹, 2.8 km/s, 11 ps, 3.1%; branch 2 at q = (1/9, 0, 1/5), ×2, 22 cm⁻¹, 2.8 km/s, 8.7 ps, 2.6%; branch 2 at q = (0, 1/7, 0), ×2, 16 cm⁻¹, 2.5 km/s, 12 ps, 2.4%; branch 3 at q = (0, 0, 1/5), ×2, 36 cm⁻¹, 3.6 km/s, 4.8 ps, 2.4%; branch 2 at q = (1/9, −1/7, 0), ×2, 26 cm⁻¹, 2.7 km/s, 9.9 ps, 2.2%; branch 1 at q = (1/9, 1/7, 1/5), ×2, 22 cm⁻¹, 2.8 km/s, 6.3 ps, 1.8%; branch 1 at q = (0, 0, 1/5), ×2, 24 cm⁻¹, 2.5 km/s, 7.0 ps, 1.8%; branch 1 at q = (0, 1/7, 1/5), ×2, 18 cm⁻¹, 2.0 km/s, 10 ps, 1.7%. The modes nearest Γ also stand for the longer waves that the mesh misses, so their shares, and those of the lowest frequencies, depend on the mesh. The four-phonon rates are sampled at random, so the lifetime and share of a mode that is scattered mostly that way can be far off.", "It would be 60% higher without four-phonon scattering, the same with one isotope of each element, and the same by relaxation times, which treat every collision as resisting the flow. Tunnelling between modes gives 51% of it, or 0.46 W/(m K), which is left out of the shares of the heat above. Our own correction for the longest sound waves, which phono3py's mesh samples poorly, gives 7% of the conductivity. In grains of 100 nm, whose walls scatter every phonon, it is 0.87 W/(m K), or 96% as much. That includes 0.47 W/(m K) of tunnelling, which was calculated again with the walls' scattering added to the modes' widths. Of the heat in those grains, tunnelling aside, half is carried below 45 cm⁻¹ and nine tenths below 466, and the lowest three branches carry 66%. With tunnelling, the conductivity within such a grain is 1.05 W/(m K) along a, 0.76 along b and 0.76 along c. Tunnelling isn't calculated again for the mean values without four-phonon scattering and with one isotope of each element, but is held at 0.46 W/(m K).", "By the fitted force constants, the lowest optical mode at Γ is 65 cm⁻¹, with 49% of its kinetic energy on O (24% on O1 and 20% on O7) and 34% on Gd; and the lowest mode of the waves that double the cell, at q = (0, 1/2, 0), is 24 cm⁻¹, moving the atoms mostly along a, with 33% of its kinetic energy on Gd, 31% on O, 20% on Te and 11% on S. Under 40 cm⁻¹ the fit can be off by tens of cm⁻¹, and can hide a weak instability. A mode can be low because its atoms are heavy, so these shares needn't show which atom is held most loosely.", "At 600 K its phonons are strongly damped. Heat then also shifts their frequencies, which is left out, and can change the value by a third or more. The widths and the four-phonon share may be too high, and the conductivity too low, since the crystal has stiff bonds, with phonons up to 1219 cm⁻¹, and where such bonds swing, as in a molecular ion, this method can overstate four-phonon scattering.", "A separate calculation of its harmonic spectrum, by frozen waves, found no imaginary mode at its own wavevectors.", "The remaining notes are on the crystal's structure and ground state.", "The magnetic order is undecided, since the lowest states are too close to rank with confidence."]}, "run_times": {"this_property": ["Drawing of randomly displaced supercells: 3 s on 4 vCPUs (AMD EPYC).", "r²SCAN single point, 146 runs (spin-polarised): from 12 s (63 atoms, 4 k-points) to 70 s (105 atoms, 2×2×2 k-mesh) on 16 vCPUs (AMD EPYC), summing to 72 min.", "PBEsol single point, 2 runs (21 atoms, spin-polarised): 11 s (45 k-points) and 22 s (140 k-points) on 16 vCPUs (AMD EPYC).", "PBEsol relaxation (21 atoms, 45 k-points, spin-polarised, 8 steps): 20 s on 16 vCPUs (AMD EPYC).", "PBEsol single point with band energies, 2 runs (21 atoms, 140 k-points, spin-polarised): 25 s (bands at 30 k-points) and 34 s (bands at 151 k-points) on 16 vCPUs (AMD EPYC).", "PBEsol DFPT permittivity and Born charges with their ground state (21 atoms, 60 k-points, further k-points of its own for the field's response, spin-polarised): 64 s on 16 vCPUs (AMD EPYC).", "phono3py and FourPhonon, phonon Boltzmann transport with three-phonon scattering and randomly sampled four-phonon processes, after a fit of force constants to given forces (21 atoms, 315 three-phonon q-points): 29 min on 16 vCPUs (AMD EPYC).", "Together these used 28 vCPU-hours."]}}